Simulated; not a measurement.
{"formula": "BaCl2·H2O", "space_group": "Pnma", "property": "point defect", "of": {"defect": "interstitial Ba"}, "method": {"name": "r²SCAN supercell at one k-point, searched from several starting structures in PBEsol, corrected for its size, and set against HSE06's band edges", "program": "VASP 6.6.1, with our DFT code for the band edges and the permittivity, and pydefect 0.10.1 for the correction"}, "notes": ["Charges from +2 to 0 were calculated, in a supercell of 72 atoms whose images lie 10.2 Å apart. There, at one mean-value k-point, away from Γ, VASP relaxed five defect structures with PBEsol, and then, with r²SCAN, the best at each charge that the defect held. A relaxation stops, often at its first step in the second functional, once it is predicted to gain under 4 meV more in the first or 8 meV in the second, and that gain is counted. One that runs out of steps may have up to 50 meV left. The size correction (after Kumagai and Oba) uses a static permittivity of 7.0 to 11.5 by axis.", "Only its likeliest places were calculated, so a lower one may have been missed. Only the nearest neighbours are listed, so longer bonds may be left out.", "The remaining notes are on the crystal's structure and ground state.", "The gap in r²SCAN is typically 20 to 30% too narrow, by our tests."], "caution": "Some of these results are doubtful; see the notes after them.", "structure": {"cell": {"a": 11, "b": 4.515, "c": 9.124}, "sites": [["Ba", "4c", 0.1916, 0.25, 0.1013], ["O", "4c", 0.1535, 0.25, 0.5912], ["H", "4c", 0.0824, 0.25, 0.6551], ["H", "4c", 0.1185, 0.25, 0.494], ["Cl", "4c", 0.3783, 0.25, 0.8297], ["Cl", "4c", 0.3967, 0.25, 0.377]], "relaxed_in": "r²SCAN", "starting_structure": "a calculated one from the Materials Project"}, "values": {"stable_charges": null, "transition_levels": null, "formation_energy_with_fermi_level_at_valence_band_top_eV": null, "formation_energy_with_fermi_level_in_mid_gap_eV": null}, "ground_state": {"method": "r²SCAN", "program": "our DFT code", "energy_above_hull_meV_per_atom": 1, "magnetic_order": "none"}, "notes_on_the_results": {"notes": ["The band edges are HSE06's, by our DFT code, 6.6 eV apart. Aligned by the mean electrostatic potential, HSE06's valence-band top lies 0.56 eV below r²SCAN's, and its conduction-band bottom 0.16 eV above r²SCAN's, whose gap is 5.89 eV with the supercell's settings. Unless it is said below, a deep level stays put while those edges move, so its depth changes by that edge's shift.", "The defect's levels aren't settled, since at a charge of +2 and 0 the whole cell rearranged. Started from the same rearrangement, the perfect supercell gains nothing that matters in PBEsol, so the rearrangement is the defect's own, and reaches too far for this cell.", "The study goes on without counting those runs of the defect, so none of the numbers below is settled. That leaves no calculated state at a charge of +2, though one there may be stable. It may lie far lower, so any formation energy below may be far too high, and any charge beyond those that were calculated is a guess. As the Fermi level rises through the gap, the defect's charge goes from +1 to 0. (+1/0) lies 2.50 eV above the valence-band top and 4.11 eV below the conduction-band bottom.", "At a charge of +1, with one unpaired electron and 79% of the atoms' spin on two Ba, it has 2 H at 2.50 to 2.98 Å, 2 O at 2.80 to 2.83 Å and 2 Cl at 2.91 to 3.00 Å, and one Ba atom has moved 0.9 Å away from it. At a charge of 0, it has 2 H at 2.43 to 2.83 Å and 2 O at 2.50 to 2.91 Å, and one H atom has moved 2.3 Å off its site.", "Formation energy, not settled: 4.90 eV with the Fermi level in mid-gap (2.39 eV at the valence-band top and 4.90 eV at the conduction-band bottom), under the conditions of growth that favour the defect most, with a chemical potential, counted from the element at 0 K, of −5.21 eV for Ba, in equilibrium with H₂ gas at 1000 K and 1 bar, solid BaCl₂ from the Materials Project, solid BaCl₂·2H₂O from the Materials Project and solid Ba(OH)Cl·2H₂O from the Materials Project. Under the conditions that favour it least, it costs 1.25 eV more. These energies put the crystal 1 meV per atom above its competing phases of other formulas, which is within the functional's error, so it is taken as level with them, which narrows the chemical potentials' range or fixes them.", "At a charge of +1 the defect can capture an electron from the conduction-band bottom, which frees 4.11 eV. Its luminescence isn't settled, since its levels aren't, so these numbers are only for information. The atoms then rearrange, by 18.4 amu^½ Å in mass-weighted distance, and give 4.21 eV to phonons, which is more than that, so it gives off no light. Of that relaxation, 0.35 eV is the correction for the cell's size, mostly for the ions' polarisation beyond it. The motion and its forces are only those within the cell. An atom moves by 1.5 Å or more, so that distance is too long if a like site lies nearer. By the forces that set off that motion, the phonons' mean energy is 26 meV, and so the Huang–Rhys factor is 165. The two states' parabolas cross 0.00 eV up, which is the classical barrier to capture without light. Any error in HSE06's gap passes into these energies.", "At a charge of +2 and 0 at least one starting structure didn't settle, or rearranged the whole cell, and is left out. No run was made at a negative charge, since the search stops where PBEsol shows no level of the defect's own for more electrons, so such a state isn't ruled out.", "These further numbers aren't settled. States at a charge of +2 and 0 aren't counted, since the whole cell rearranged. If they are counted, then by r²SCAN's own states, at +2, +1 and 0, (+2/0) lies 2.72 eV below the conduction-band bottom, and the uncounted state at a charge of 0 misses being stable by 1.57 eV. The formation energy in mid-gap is then 3.72 eV, under the conditions of growth that favour the defect most."], "on_the_method": {"known_error": "This sort of defect wasn't checked systematically, but donors' levels deeper than 0.1 eV were 0.4 eV from measured ones on average, and anion vacancies' 0.6 eV; formation energies were 0.5 eV off for Schottky and Frenkel pairs, nearly all in halides, and a like calculation of neutral oxygen vacancies was 0.8 eV off."}}, "run_times": {"this_property": ["Our DFT code, r²SCAN single point (24 atoms, 24 k-points): 13 s on 4 vCPUs (AMD EPYC).", "Our DFT code, HSE06 single point with band energies (24 atoms, 12 k-points, bands at 2 k-points): 88 s on 16 vCPUs (AMD EPYC).", "Our DFT code, r²SCAN single point with band energies (24 atoms, 48 k-points, bands at 4 k-points): 22 s on 4 vCPUs (AMD EPYC).", "Our DFT code, r²SCAN DFPT Γ-point phonons, permittivity and Born charges with their ground state (24 atoms, 24 k-points, further k-points of its own for the field's response): 49 s on 16 vCPUs (AMD EPYC).", "pydefect, finite-size charge corrections, 6 runs: 2 to 3 s each on 4 vCPUs (AMD EPYC), summing to 16 s.", "Its runs, timed or not, include those on the perfect crystal, and any on an element, but not those behind its hull of competing phases."]}}